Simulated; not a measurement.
{"formula": "Ba4Te3Se", "space_group": "Pmmm", "property": "lattice thermal conductivity", "of": {"temperature_K": 300}, "method": {"name": "the phonons' Boltzmann equation with three-phonon, four-phonon and isotope scattering, and wave-like tunnelling between branches, on forces from r²SCAN+rVV10", "program": "The DFT code, phono3py 4.13 and FourPhonon 1.3, with our own scripts for the force constants", "known_error": "In our test of r²SCAN near 300 K on 44 crystals that are bonded in three dimensions, it lay typically 13% above single crystals' measured values and 50% above polycrystals', and one in ten was off by a factor of 2."}, "notes": ["Te and Se are ordered here on sites with like surroundings, over which a real sample may mix them at random. The conductivity is the ordered model's. Scattering by disorder is left out, so the disordered alloy's may be several times lower, above all where it mixes unlike masses.", "The conductivity is a mean over directions, for the perfect lattice as it is at 0 K, whether or not that survives to this temperature.", "The force constants were fitted to the forces in 140 randomly displaced supercells, with Born charges found by perturbation theory with r²SCAN.", "The strongest bonds set the cubic forces' share, which says little of a loosely held atom.", "The carriers' medians are weighted by the heat that each mode carries, and that of the free path needn't be the product of the other two. These medians follow whichever modes still carry the heat, so more scattering can raise them.", "Branches are counted from the lowest at each wavevector.", "The phonons' mesh has 1,155 wavevectors, and a listed mode's share of the heat is that of all its equivalent wavevectors together. The modes nearest Γ also stand for the longer waves that the mesh misses, so their shares, and those of the lowest frequencies, depend on the mesh. The four-phonon rates are sampled at random, so the lifetime and share of a mode that is scattered mostly that way can be far off.", "Tunnelling between branches is in the conductivity, and is left out of the shares of the heat and of the medians.", "An element's sites are numbered in the order in which the structure lists them.", "Wavevectors q are in the reciprocal axes of the conventional cell.", "The values leave out spin–orbit coupling.", "The remaining notes are on the crystal's structure and ground state.", "The gap in r²SCAN+rVV10 is typically 20 to 30% too narrow, by our tests.", "With spin–orbit coupling a gap in r²SCAN+rVV10 is usually too narrow, so it needn't be nearer the real one than the gap without."], "structure": {"cell": {"a": 4.881, "b": 6.93, "c": 9.795}, "sites": [["Ba", "1a", 0, 0, 0], ["Ba", "1c", 0, 0, 0.5], ["Ba", "2t", 0.5, 0.5, 0.2628], ["Te", "1e", 0, 0.5, 0], ["Te", "2s", 0.5, 0, 0.2519], ["Se", "1g", 0, 0.5, 0.5]], "relaxed_in": "r²SCAN+rVV10", "starting_structure": "a calculated one from the Open Quantum Materials Database"}, "values": {"conductivity_W_per_m_K": 4.4, "conductivity_by_axis_W_per_m_K": {"a": 4.3, "b": 4.6, "c": 4.3}, "isotopically_pure_conductivity_W_per_m_K": 4.4, "conductivity_in_100_nm_grains_W_per_m_K": 3.1, "conductivity_by_axis_within_one_100_nm_grain_W_per_m_K": {"a": 3.0, "b": 3.3, "c": 2.9}, "frequency_below_which_heat_is_carried_in_100_nm_grains_cm-1": {"50%": 52, "90%": 88}, "percent_of_heat_by_the_lowest_three_branches_in_100_nm_grains": 43, "lattice_thermal_diffusivity_mm2_per_s": 4.4, "isochoric_heat_capacity_MJ_per_m3_K": 0.99, "heat_carriers": {"median_free_path_nm": 27, "median_speed_km_per_s": 1.6, "median_lifetime_ps": 14, "percent_of_heat_capacity_that_carries_half_the_heat": 5.3}, "frequency_below_which_heat_is_carried_cm-1": {"50%": 44, "90%": 80}, "percent_of_heat_by_frequency_cm-1": {"0 to 10": 6, "10 to 20": 13, "20 to 30": 12, "30 to 40": 14, "40 to 50": 15, "50 to 60": 12, "60 to 70": 10, "70 to 80": 9, "80 to 90": 4, "90 to 100": 2, "over 100": 4}, "percent_of_heat_by_branch": {"1": 27, "2": 15, "3": 12, "4": 8, "5": 6, "6": 4, "7 to 24": 27}, "modes_that_carry_the_most_heat": [{"branch": 1, "at": "q = (1/15, 1/11, 1/7)", "equivalent_wavevectors": 8, "frequency_cm-1": 13, "speed_km_per_s": 1.6, "lifetime_ps": 290, "percent_of_heat": 2.1}, {"branch": 1, "at": "q = (1/15, 0, 0)", "equivalent_wavevectors": 2, "frequency_cm-1": 7, "speed_km_per_s": 1.6, "lifetime_ps": 740, "percent_of_heat": 1.7}, {"branch": 2, "at": "q = (0, 1/11, 0)", "equivalent_wavevectors": 2, "frequency_cm-1": 7, "speed_km_per_s": 1.5, "lifetime_ps": 780, "percent_of_heat": 1.7}, {"branch": 2, "at": "q = (1/15, 0, 1/7)", "equivalent_wavevectors": 4, "frequency_cm-1": 10, "speed_km_per_s": 1.5, "lifetime_ps": 400, "percent_of_heat": 1.6}, {"branch": 1, "at": "q = (0, 0, 1/7)", "equivalent_wavevectors": 2, "frequency_cm-1": 8, "speed_km_per_s": 1.6, "lifetime_ps": 600, "percent_of_heat": 1.5}, {"branch": 1, "at": "q = (0, 1/11, 0)", "equivalent_wavevectors": 2, "frequency_cm-1": 7, "speed_km_per_s": 1.5, "lifetime_ps": 650, "percent_of_heat": 1.4}, {"branch": 1, "at": "q = (1/15, 0, 1/7)", "equivalent_wavevectors": 4, "frequency_cm-1": 10, "speed_km_per_s": 1.5, "lifetime_ps": 360, "percent_of_heat": 1.3}, {"branch": 1, "at": "q = (1/15, 2/11, 1/7)", "equivalent_wavevectors": 8, "frequency_cm-1": 17, "speed_km_per_s": 1.5, "lifetime_ps": 160, "percent_of_heat": 1.0}], "heat_capacity_weighted_anharmonic_linewidth_percent_of_frequency": 1.3, "cubic_forces_at_classical_thermal_displacements_percent_of_harmonic": 20, "four_phonon_percent_of_heat_carrying_phonons_scattering": 17, "tunnelling_percent_of_conductivity": 4}, "ground_state": {"method": "r²SCAN+rVV10", "program": "dft", "energy_above_hull_meV_per_atom": 17, "magnetic_order": "none"}, "notes_on_the_results": {"notes": ["The conductivity would be 29% higher without four-phonon scattering, and 1% lower in the relaxation-time approximation.", "Our own correction for the longest sound waves, which phono3py's mesh samples poorly, gives 6% of the conductivity.", "The grains' walls are taken to scatter every phonon. The conductivity in grains includes 0.17 W/(m K) of tunnelling, which was calculated again with the walls' scattering added to the modes' widths. The values by axis within one grain include tunnelling.", "Tunnelling isn't calculated again for the mean values without four-phonon scattering and with one isotope of each element, but is held at 0.17 W/(m K).", "By the fitted force constants, the lowest optical mode at Γ is 43 cm⁻¹, moving the atoms mostly along a, with 52% of its kinetic energy on Ba (30% on Ba3 and 14% on Ba1) and 43% on Te (25% on Te2 and 18% on Te1); and the lowest mode of the waves that double the cell, at q = (0, 0, 1/2), is 26 cm⁻¹, moving the atoms mostly along b, with 51% of its kinetic energy on Ba (27% on Ba1 and 23% on Ba3) and 49% on Te (25% on Te1 and 24% on Te2). Under 40 cm⁻¹ the fit can be off by tens of cm⁻¹, and can hide a weak instability. A mode can be low because its atoms are heavy, so these shares needn't show which atom is held most loosely.", "A separate calculation of its harmonic spectrum, by frozen waves, found no imaginary mode at its own wavevectors."]}, "run_times": {"this_property": ["Drawing of randomly displaced supercells: 1 s on 4 vCPUs (AMD EPYC).", "r²SCAN+rVV10 single point, 138 runs: from 6 s (24 atoms, 2×2×2 k-mesh) to 35 s (40 atoms, 2×2×2 k-mesh) on 16 vCPUs, summing to 30 min.", "r²SCAN+rVV10 single point, 6 runs (32 atoms, 4 k-points): 17 to 23 s each on 4 vCPUs (AMD EPYC), summing to 1.9 min.", "r²SCAN DFPT permittivity and Born charges with their ground state (8 atoms, 48 k-points, further k-points of its own for the field's response): 36 s on 16 vCPUs (AMD EPYC).", "phono3py and FourPhonon, phonon Boltzmann transport with three-phonon scattering and randomly sampled four-phonon processes, after a fit of force constants to given forces (8 atoms, 1,155 three-phonon q-points): 2.4 min on 16 vCPUs (Intel Xeon).", "Together these used 9.0 vCPU-hours."]}}